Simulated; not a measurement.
{"formula": "Li3HoBi2S6", "space_group": "C2/m", "property": "relaxed structure and formation energy", "method": {"name": "r²SCAN", "program": "Our DFT code, and our DFT code for spin–orbit coupling", "known_error": "On compounds of trivalent lanthanides with 4f in the core in our tests, it missed measured volumes by 1.5% and five formation enthalpies by 0.1 eV per atom on average. Its competing phases and elements may have used any of our builds. Put on one zero, their energies agreed within 0.13 meV per atom in nine of ten, but about one magnetic run in fifty ended in another state."}, "notes": ["A learned potential took the relaxation's first steps, and DFT finished it. No distortion of lower symmetry was looked for, except any that an order of spins or orbitals brings, so the crystal may be unstable against one.", "The values with spin–orbit coupling rest on a further run, with no atom moved. All the others leave it out. In our tests on four compounds of Pb, formation energies lay 0.12 eV per atom below measured enthalpies on average without the coupling, and 0.03 below with it.", "The hull is built from a list of measured and predicted phases of these elements, in the same method. Most of those were relaxed by a learned potential and then loosely by DFT, which in a few left the potential's cell as it was.", "A label such as Li1 counts that element's sites, in the structure's order.", "Our list of phases has no other structure of this formula, so none was compared.", "Ho is calculated as trivalent, with its 4f electrons held in the core, so their moment and levels are left out. Its PAW file is pslibrary's, regenerated with an added f projector that was set by agreement with VASP.", "Without spin–orbit coupling, the gap in r²SCAN of a compound of Pb, Bi or Po can be far wider than the real one, as it is in PbTe and Bi₂Te₃.", "With spin–orbit coupling a gap in r²SCAN is usually too narrow, so it needn't be nearer the real one than the gap without."], "values": {"formation_energy_eV_per_atom": -1.271, "energy_above_hull_meV_per_atom": 3, "band_gap_eV": 2.3, "gap_is_direct": false, "least_direct_gap_eV": 2.59, "density_g_per_cm3": 5.22, "volume_Å3_per_atom": 21.1, "magnetic_order_without_4f_moments": "none", "formation_energy_with_spin_orbit_eV_per_atom": -1.21, "band_gap_with_spin_orbit_eV": 1.66, "least_direct_gap_with_spin_orbit_eV": 2.01, "dimensions_of_bonding": 3, "is_polar": false, "nearest_neighbours_Å": {"Li–S": 2.71, "Ho–S": 2.74, "Bi–S": 2.8}, "neighbours": {"Li1": "6 S (4 at 2.71 and 2 at 2.79 Å) [LiS₆ octahedron]", "Li2": "6 S (4 at 2.72 and 2 at 2.79 Å) [LiS₆ octahedron, angles 84 to 95°]", "Ho": "6 S at 2.74 Å [HoS₆ octahedron]", "Bi": "6 S (2 at 2.80, 2 at 2.81 and 2 at 2.82 Å) [BiS₆ octahedron]", "S1": "1 Ho at 2.74 Å, 3 Li at 2.79 Å and 2 Bi at 2.80 Å", "S2": "3 Li (1 at 2.71 and 2 at 2.72 Å), 1 Ho at 2.74 Å and 2 Bi at 2.81 and 2.82 Å"}, "shortest_distances_of_other_pairs_Å": {"Li–Bi": 3.83, "Li–Li": 3.85, "Li–Ho": 3.87, "Bi–Bi": 3.93, "Ho–Bi": 3.94}, "lowest_mixture_of_other_formulas": [{"formula": "LiBiS2", "space_group": "R-3m", "share_of_atoms": 0.667, "formation_energy_eV_per_atom": -0.849, "structure_is_from": "the Materials Project"}, {"formula": "LiHoS2", "space_group": "R-3m", "share_of_atoms": 0.333, "formation_energy_eV_per_atom": -2.127, "structure_is_from": "the Materials Project"}], "energy_above_that_mixture_meV_per_atom": 3}, "structure": {"cell": {"a": 6.837, "b": 11.85, "c": 6.655, "beta": 110.05}, "sites": [["Li", "2a", 0, 0, 0], ["Li", "4g", 0, 0.3252, 0], ["Ho", "2d", 0, 0.5, 0.5], ["Bi", "4h", 0, 0.1657, 0.5], ["S", "4i", 0.2599, 0, 0.755], ["S", "8j", 0.2481, 0.3378, 0.7568]], "relaxed_in": "r²SCAN", "before_relaxation": {"source": "a calculated one from the Alexandria database", "space_group": "C2/m", "cell": {"a": 6.858, "b": 11.897, "c": 6.669, "beta": 110.06}, "sites": [["Li", "2a", 0, 0, 0], ["Li", "4g", 0, 0.3246, 0], ["Ho", "2d", 0, 0.5, 0.5], ["Bi", "4h", 0, 0.1657, 0.5], ["S", "4i", 0.2604, 0, 0.7565], ["S", "8j", 0.2482, 0.3379, 0.7579]]}}, "notes_on_the_results": {"notes": ["Through its 6 S, each Li shares edges with 6 Li, 2 Ho and 4 Bi, and corners with 2 Ho and 4 Bi. Through its 6 S, Ho shares edges with 6 Li and 6 Bi, and corners with 6 Li. Through its 6 S, Bi shares edges with 6 Li, 3 Ho and 3 Bi, and corners with 6 Li.", "The formation energy is relative to bcc Li, hcp Ho (with weak ferromagnetic 5d moments in r²SCAN; another order or stacking of that metal may lie slightly lower), rhombohedral Bi and orthorhombic S₈.", "Formation energies here have false steps from one lanthanide to the next. The energy above the hull mostly cancels these steps. These calculations overstate the lanthanides' contraction. In our r²SCAN tests against measured cells, insulators' volumes were typically 2% too large with Pr or Nd and 1 to 2% too small with Dy to Tm, against 0.5% too large with Y, La or Lu.", "No moments survive from a start with parallel spins.", "The band gap is indirect, from the zone-boundary point k = (0, 1, 0) to Γ. The least direct gap lies at the zone-boundary point k = (0, 1, 0). Here k is in the reciprocal axes of the conventional cell.", "The earlier builds can't add it with PAW files that hold 4f electrons in the core. The two runs' gaps are 1.67 eV with the coupling and 2.30 eV without it, and the gap that is given adds that change to the ground state's own."]}, "run_times": {"relaxation_and_ground_state": ["The learned potential PET-OMat, first guess at the structure, which DFT may not use (12 atoms): 14 s on 4 vCPUs (AMD EPYC).", "Our DFT code, r²SCAN single point, 2 runs (12 atoms): 19 s (36 k-points, spin-polarised) and 23 s (180 k-points) on 4 vCPUs (Intel Xeon).", "Our DFT code, r²SCAN relaxation (12 atoms, 36 k-points, 6 steps): 17 s on 4 vCPUs (Intel Xeon).", "Our DFT code, r²SCAN single point with band energies (12 atoms, 36 k-points, bands at 97 k-points): 10 s on 16 vCPUs (Intel Xeon).", "Our DFT code, r²SCAN single point with band energies (12 atoms, 36 k-points, bands at 11 k-points): 12 s on 4 vCPUs (Intel Xeon).", "Our DFT code, r²SCAN single point with band energies (12 atoms, 3×3×3 k-mesh, bands at 10 k-points): 13 s on 4 vCPUs (Intel Xeon).", "Our DFT code, r²SCAN+SOC single point with band energies (12 atoms, 3×3×3 k-mesh, bands at 10 k-points, with a search for the band edges over many further k-points): 78 s on 4 vCPUs (Intel Xeon).", "Together these used 14 vCPU-minutes."]}}